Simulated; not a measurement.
{"formula": "Ti6Sn5", "space_group": "P6_3/mmc", "property": "altermagnetism and spin splitting", "method": {"name": "r²SCAN", "program": "dft", "known_error": "Its classing of a given order agreed with a second analysis for all 137 antiferromagnets in our tests, so it is as sure as the calculated order and structure."}, "notes": ["The values leave out spin–orbit coupling."], "caution": "Some of these results are doubtful; see the notes after them.", "values": {"is_altermagnet": false, "largest_spin_moment_within_a_sphere_μB": 0.4, "best_other_order_less_best_altermagnet_meV_per_magnetic_atom": -4.0}, "structure": {"cell": {"a": 9.265, "c": 5.7}, "sites": [["Ti", "6g", 0.5, 0, 0], ["Ti", "6h", 0.1561, 0.3122, 0.25], ["Sn", "2a", 0, 0, 0], ["Sn", "2c", "1/3", "2/3", 0.25], ["Sn", "6h", 0.7954, 0.5908, 0.25]], "relaxed_in": "r²SCAN", "starting_structure": "a measured one from the Crystallography Open Database"}, "ground_state": {"method": "r²SCAN", "program": "dft", "energy_above_hull_meV_per_atom": 0, "magnetic_order": "antiferromagnetic", "kind_of_order_is_decided_in_this_method": false}, "notes_on_the_results": {"notes": ["In the calculated order, spins are parallel out to 2.85 Å, and opposed in all of the Ti1–Ti2 pairs at 3.11 Å and in 2/3 of the Ti2–Ti2 pairs at 4.34 Å. An element's sites are numbered as they come in the structure. The real crystal's pattern can be another.", "It isn't an altermagnet, since a translation takes one spin's atoms to the other's, which makes the two spins' bands the same at every k-point. Of the orders that were searched, the best altermagnet lies within 4 meV per Ti of it, which is too close to rank. That compares the best order of each sort on the structure and k-points of the search's rougher runs, and so leaves out what each gains by relaxing.", "The remaining notes are on the crystal's structure and ground state.", "Learned potentials relaxed some other structures of this formula and put them higher, and DFT didn't calculate them, so one may still be lower.", "The magnetic order is undecided, since the lowest states are too close to rank with confidence. DFT often gives a metal weak moments that the real one lacks, so this one's may not be real."]}}